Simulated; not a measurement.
{"series": "on bare TiN(100): InMe₃ loses one Me after another, the first as it arrives from the gas", "what_changes": "the number of ligands already lost", "about": "These values are gathered from the members' own records, and the series may have further members that aren't given here. A pair of members is compared in the methods that have both. The methods disagree on it if two put it in opposite orders, each by more than any stated margin, and it's otherwise too close to tell if one is within that margin. Signs are counted likewise. A percentage is null where the mean size is within the margin. Agreement between methods doesn't show that they're right.", "quantities": [{"quantity": "the barrier from the lowest earlier minimum on the surface to the saddle, in eV", "methods_and_checks": [{"for": ["0"], "about": "Plane-wave PAW DFT on slabs in the DFT code, with no zero-point terms. A learned potential proposed the structures, r²SCAN+rVV10 converged them, and any other method is a single point on those. This sort of step missed our check against measurements. Against 10 barriers from the gas to the dissociation of H₂, CH₄ and NH₃ on elemental metals, derived from experiments, r²SCAN+rVV10 was off by 0.34 eV on average (55% of their mean size), and too low in 9. Of 24 differences over 0.3 eV between those cases, r²SCAN+rVV10 had the right sign in 24, and was off by 0.26 eV (35%) on average. Most of the references are for a rigid face, where ours relaxes. That of H₂ on Ru is on the way in from the gas, where ours is a later saddle. No precursor was checked. RPBE has no dispersion term, so can put a state that dispersion binds, as it does a large adsorbed molecule, far too high. The methods' agreement is therefore also counted without it."}, {"for": ["1"], "about": "Plane-wave PAW DFT on slabs in the DFT code, with no zero-point terms. A learned potential proposed the structures, r²SCAN+rVV10 converged them, and any other method is a single point on those. This sort of step hasn't been checked against measurements. Where 17 of our saddles' energies from the gas were set against experiments, mostly for small molecules on silicon and metals, r²SCAN+rVV10 was off by 0.38 eV on average (70% of their mean size), and too low in 16. On the same structures the error was 0.30 eV (55%) in rev-vdW-DF2, 0.28 eV (51%) in RPBE. RPBE has no dispersion term, so can put a state that dispersion binds, as it does a large adsorbed molecule, far too high. The methods' agreement is therefore also counted without it."}], "members": [{"member": "0", "note": "Its own record lists a doubt.", "r²SCAN+rVV10": 0.63, "rev-vdW-DF2": 0.63, "RPBE": 0.7}, {"member": "1", "note": "Its own record lists a doubt. The program warned of one of its states in rev-vdW-DF2 and RPBE.", "r²SCAN+rVV10": 0.13, "rev-vdW-DF2": 0.09, "RPBE": 0.03}], "agreement": {"margin": 0.03, "all methods but RPBE": {"on_each_member's_sign": {"agree": 2, "disagree": 0}, "on_each_pair's_order": {"agree": 1, "disagree": 0}}, "all methods": {"on_each_member's_sign": {"agree": 1, "disagree": 0, "too_close_to_tell": 1}, "on_each_pair's_order": {"agree": 1, "disagree": 0}}, "rev-vdW-DF2 against r²SCAN+rVV10": {"on_each_member's_sign": {"agree": 2, "disagree": 0}, "on_each_pair's_order": {"agree": 1, "disagree": 0}, "mean_difference": -0.02, "mean_absolute_difference_as_percent_of_the_mean_size": 5.3, "mean_absolute_difference_in_changes_between_members_as_percent_of_their_mean_size": 8.0}, "RPBE against r²SCAN+rVV10": {"on_each_member's_sign": {"agree": 1, "disagree": 0, "too_close_to_tell": 1}, "on_each_pair's_order": {"agree": 1, "disagree": 0}, "mean_difference": -0.015, "mean_absolute_difference_as_percent_of_the_mean_size": 22.4, "mean_absolute_difference_in_changes_between_members_as_percent_of_their_mean_size": 34.0}}}, {"quantity": "the largest rise on the whole way from the reactants to the products, any desorption included, in eV", "methods_and_checks": [{"for": ["0"], "about": "Plane-wave PAW DFT on slabs in the DFT code, with no zero-point terms. A learned potential proposed the structures, r²SCAN+rVV10 converged them, and any other method is a single point on those. This sort of step missed our check against measurements. Against 10 barriers from the gas to the dissociation of H₂, CH₄ and NH₃ on elemental metals, derived from experiments, r²SCAN+rVV10 was off by 0.34 eV on average (55% of their mean size), and too low in 9. Of 24 differences over 0.3 eV between those cases, r²SCAN+rVV10 had the right sign in 24, and was off by 0.26 eV (35%) on average. Most of the references are for a rigid face, where ours relaxes. That of H₂ on Ru is on the way in from the gas, where ours is a later saddle. No precursor was checked. RPBE has no dispersion term, so can put a state that dispersion binds, as it does a large adsorbed molecule, far too high. The methods' agreement is therefore also counted without it."}, {"for": ["1"], "about": "Plane-wave PAW DFT on slabs in the DFT code, with no zero-point terms. A learned potential proposed the structures, r²SCAN+rVV10 converged them, and any other method is a single point on those. This sort of step hasn't been checked against measurements. Where 17 of our saddles' energies from the gas were set against experiments, mostly for small molecules on silicon and metals, r²SCAN+rVV10 was off by 0.38 eV on average (70% of their mean size), and too low in 16. On the same structures the error was 0.30 eV (55%) in rev-vdW-DF2, 0.28 eV (51%) in RPBE. RPBE has no dispersion term, so can put a state that dispersion binds, as it does a large adsorbed molecule, far too high. The methods' agreement is therefore also counted without it."}], "members": [{"member": "0", "note": "Its own record lists a doubt.", "r²SCAN+rVV10": 0.63, "rev-vdW-DF2": 0.63, "RPBE": 0.87}, {"member": "1", "note": "Its own record lists a doubt. The program warned of one of its states in rev-vdW-DF2 and RPBE.", "r²SCAN+rVV10": 0.13, "rev-vdW-DF2": 0.09, "RPBE": 0.03}], "agreement": {"margin": 0.03, "all methods but RPBE": {"on_each_member's_sign": {"agree": 2, "disagree": 0}, "on_each_pair's_order": {"agree": 1, "disagree": 0}}, "all methods": {"on_each_member's_sign": {"agree": 1, "disagree": 0, "too_close_to_tell": 1}, "on_each_pair's_order": {"agree": 1, "disagree": 0}}, "rev-vdW-DF2 against r²SCAN+rVV10": {"on_each_member's_sign": {"agree": 2, "disagree": 0}, "on_each_pair's_order": {"agree": 1, "disagree": 0}, "mean_difference": -0.02, "mean_absolute_difference_as_percent_of_the_mean_size": 5.3, "mean_absolute_difference_in_changes_between_members_as_percent_of_their_mean_size": 8.0}, "RPBE against r²SCAN+rVV10": {"on_each_member's_sign": {"agree": 1, "disagree": 0, "too_close_to_tell": 1}, "on_each_pair's_order": {"agree": 1, "disagree": 0}, "mean_difference": 0.07, "mean_absolute_difference_as_percent_of_the_mean_size": 44.7, "mean_absolute_difference_in_changes_between_members_as_percent_of_their_mean_size": 68.0}}}, {"quantity": "the reaction energy, in eV", "methods_and_checks": [{"for": ["0"], "about": "Plane-wave PAW DFT on slabs in the DFT code, with no zero-point terms. A learned potential proposed the structures, r²SCAN+rVV10 converged them, and any other method is a single point on those. This sort of step missed our check against measurements. Against 10 barriers from the gas to the dissociation of H₂, CH₄ and NH₃ on elemental metals, derived from experiments, r²SCAN+rVV10 was off by 0.34 eV on average (55% of their mean size), and too low in 9. Of 24 differences over 0.3 eV between those cases, r²SCAN+rVV10 had the right sign in 24, and was off by 0.26 eV (35%) on average. Most of the references are for a rigid face, where ours relaxes. That of H₂ on Ru is on the way in from the gas, where ours is a later saddle. No precursor was checked. RPBE has no dispersion term, so can put a state that dispersion binds, as it does a large adsorbed molecule, far too high. The methods' agreement is therefore also counted without it."}, {"for": ["1"], "about": "Plane-wave PAW DFT on slabs in the DFT code, with no zero-point terms. A learned potential proposed the structures, r²SCAN+rVV10 converged them, and any other method is a single point on those. This sort of step hasn't been checked against measurements. Where 17 of our saddles' energies from the gas were set against experiments, mostly for small molecules on silicon and metals, r²SCAN+rVV10 was off by 0.38 eV on average (70% of their mean size), and too low in 16. On the same structures the error was 0.30 eV (55%) in rev-vdW-DF2, 0.28 eV (51%) in RPBE. RPBE has no dispersion term, so can put a state that dispersion binds, as it does a large adsorbed molecule, far too high. The methods' agreement is therefore also counted without it."}], "members": [{"member": "0", "note": "Its own record lists a doubt.", "r²SCAN+rVV10": -1.31, "rev-vdW-DF2": -0.85, "RPBE": 0.67}, {"member": "1", "note": "Its own record lists a doubt. The program warned of one of its states in rev-vdW-DF2 and RPBE.", "r²SCAN+rVV10": 0.08, "rev-vdW-DF2": 0.0, "RPBE": -0.11}], "agreement": {"margin": 0.03, "all methods but RPBE": {"on_each_member's_sign": {"agree": 1, "disagree": 0, "too_close_to_tell": 1}, "on_each_pair's_order": {"agree": 1, "disagree": 0}}, "all methods": {"on_each_member's_sign": {"agree": 0, "disagree": 2}, "on_each_pair's_order": {"agree": 0, "disagree": 1}}, "rev-vdW-DF2 against r²SCAN+rVV10": {"on_each_member's_sign": {"agree": 1, "disagree": 0, "too_close_to_tell": 1}, "on_each_pair's_order": {"agree": 1, "disagree": 0}, "mean_difference": 0.19, "mean_absolute_difference_as_percent_of_the_mean_size": 38.8, "mean_absolute_difference_in_changes_between_members_as_percent_of_their_mean_size": 38.8}, "RPBE against r²SCAN+rVV10": {"on_each_member's_sign": {"agree": 0, "disagree": 2}, "on_each_pair's_order": {"agree": 0, "disagree": 1}, "mean_difference": 0.895, "mean_absolute_difference_as_percent_of_the_mean_size": 156.1, "mean_absolute_difference_in_changes_between_members_as_percent_of_their_mean_size": 156.1}}}]}